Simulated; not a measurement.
{"material": "amorphous Ta₆₉Lu₃₁ oxide", "family": "amorphous high-κ oxides", "design": {"base": "Ta", "second": "Lu", "second_percent": 31, "third": null, "third_percent": 0, "fourth": null, "fourth_percent": 0, "nitrogen": 0}, "nominal_atomic_percent": {"Lu": 9.72, "O": 68.65, "Ta": 21.63}, "method": "One cell of this glass, which learned potentials quenched from the melt and DFT then relaxed. One cell's values scatter about the glass's. Springs kept the hot anions from pairing. So fast a quench leaves more disorder than a real glass has, and the composition may really crystallise or unmix. VASP then calculated the cells in r²SCAN+rVV10 at one k-point, without spin. A cell counts as relaxed if no force is over 0.15 eV/Å. A learned potential proposes how the ions follow a strain or a field, and directions in which it slides are pinned. That can leave one cell's modulus a fifth too high. The moduli are Voigt's averages, an upper bound. Neighbours are counted within 1.32 times the cation's usual distance to its three nearest anions, and their means are over the cations. The mean bond length averages each kind of bond's median. The formation energy is from the elements' crystals and molecules, whose runs had their own cutoff and k-meshes, with no correction. The electrons' responses are plain r²SCAN's. The spectrum is of independent electrons on a finer mesh, with the empty bands raised by HSE06's shift. Tauc's line is fitted where α is 30,000 to 200,000 per cm, and no gap is given where it ends well below the cells' lowest transitions. The index is at 633 nm, from ε∞ in a finite field, with that spectrum's dispersion.", "check_against_measurements": {"summary": "Against measurements on dense films and bulk glasses of oxides and oxynitrides, this method's mean error, and its root-mean-square error in a change, were: density 1% low and 5% (45 cases); Young's modulus 18% low and 21% (29 cases); index 1% high and 3% (34 cases); dielectric constant κ 3% low and 37% (76 cases); Tauc gap 13% low and 23% (31 cases, and 1 with no value). Over amorphous materials of all sorts, they were 1% high and 2% for 50 bond lengths, and 1% high and 13% for 53 coordination numbers. No formation energy or thermal conductivity was compared.", "properties": {"density": {"bar": "met", "least_change_taken_as_resolved": "12%"}, "Young's modulus": {"bar": "missed, with an error in a change of 21% (23% among films), against a bar of 11% and 64% for predicting no change", "least_change_taken_as_resolved": "26%"}, "refractive index": {"bar": "missed, with an error in a change of 4.1% among films, against a bar of 3.5% and 19% for predicting no change", "least_change_taken_as_resolved": "7%"}, "dielectric constant κ": {"bar": "missed, with an error in a change of 37% (45% among films), against a bar of 15% and 90% for predicting no change", "least_change_taken_as_resolved": "57%"}, "Tauc gap": {"bar": "missed, with an error in a change of 23%, against a bar of 9% and 39% for predicting no change", "least_change_taken_as_resolved": "26%"}, "mean bond length": {"bar": "missed, with an error in a change of 2.7% among films, against a bar of 2% and 22% for predicting no change", "least_change_taken_as_resolved": "4%"}, "mean coordination number": {"bar": "missed, with an error in a change of 13% (15% among films), against a bar of 10% and 69% for predicting no change", "least_change_taken_as_resolved": "17%"}}}, "atoms_in_the_cell": {"Lu": 10, "O": 70, "Ta": 22}, "density_g_per_cm3": 7.796, "youngs_modulus_gpa": 88.402, "mean_coordination": 5.844, "mean_bond_length_angstrom": 2.053, "formation_energy_ev_per_atom": -3.219, "bulk_modulus_gpa": 73.809, "shear_modulus_gpa": 33.991, "failures": [], "structure_from_the_learned_potential": {"cubic_cell_side_angstrom": 11.416, "positions_angstrom": {"Lu": [[6.888, 0.382, 11.338], [8.097, 0.656, 6.274], [8.176, 8.502, 0.727], [5.943, 3.793, 11.368], [6.287, 6.669, 4.707], [9.424, 6.198, 6.868], [7.135, 2.63, 2.827], [9.353, 8.317, 4.137], [11.189, 7.472, 1.604], [1.67, 4.926, 7.105]], "O": [[2.974, 0.899, 1.019], [1.85, 10.833, 10.354], [9.166, 2.613, 6.748], [6.766, 2.699, 7.334], [10.6, 11.248, 11.099], [6.005, 11.191, 6.56], [4.143, 6.539, 10.332], [10.678, 2.8, 0.891], [2.693, 6.252, 1.36], [1.668, 11.329, 3.92], [0.048, 0.142, 6.506], [3.731, 3.658, 0.572], [2.63, 6.319, 8.411], [7.783, 6.74, 10.83], [8.455, 4.786, 8.632], [4.466, 2.328, 5.845], [10.776, 4.714, 5.945], [7.282, 2.389, 10.161], [6.794, 1.308, 4.564], [8.937, 7.682, 8.437], [3.733, 10.648, 5.692], [6.981, 10.36, 1.567], [2.368, 8.652, 3.987], [9.244, 6.304, 1.857], [9.347, 3.659, 3.454], [6.466, 4.367, 4.832], [5.342, 10.348, 3.933], [3.53, 9.647, 8.305], [4.824, 7.666, 8.241], [9.991, 4.972, 11.008], [9.988, 2.595, 9.455], [10.99, 5.595, 8.686], [8.995, 10.037, 6.625], [0.365, 2.322, 4.867], [3.409, 8.716, 11.122], [5.743, 1.863, 1.104], [6.676, 9.406, 8.151], [10.8, 9.92, 4.726], [4.922, 11.171, 10.728], [1.885, 6.218, 5.461], [7.262, 8.238, 3.313], [3.839, 9.982, 1.954], [5.304, 8.264, 5.752], [10.228, 7.92, 10.937], [0.977, 3.329, 8.277], [5.501, 4.456, 9.408], [8.398, 1.181, 1.399], [8.126, 9.972, 10.514], [1.296, 4.161, 10.88], [7.866, 3.922, 1.217], [11.274, 7.316, 3.708], [9.694, 8.892, 2.123], [8.229, 0.383, 8.46], [10.987, 0.426, 2.592], [10.528, 9.853, 8.742], [3.946, 0.913, 3.526], [9.521, 1.134, 4.694], [8.276, 6.753, 5.25], [5.626, 5.582, 1.037], [5.942, 5.669, 6.96], [5.878, 8.34, 0.671], [0.213, 5.165, 1.77], [1.338, 9.061, 6.542], [2.248, 3.277, 2.568], [3.819, 4.429, 7.151], [1.222, 8.352, 9.459], [4.794, 7.501, 2.809], [5.134, 3.294, 3.039], [10.685, 7.808, 6.169], [0.849, 9.139, 0.776]], "Ta": [[4.602, 5.735, 8.443], [3.202, 10.32, 3.818], [10.151, 3.142, 5.146], [3.096, 8.082, 9.342], [5.059, 9.448, 7.11], [5.619, 3.815, 6.364], [9.323, 6.551, 9.951], [0.341, 9.72, 10.549], [3.38, 10.725, 0.133], [5.083, 0.726, 5.12], [1.955, 4.544, 1.199], [11.01, 9.772, 6.852], [8.403, 9.92, 8.652], [4.535, 6.974, 0.866], [11.316, 0.368, 4.525], [10.197, 1.033, 1.069], [3.909, 2.353, 2.047], [9.621, 4.539, 1.547], [8.275, 2.934, 8.673], [1.062, 7.768, 5.085], [5.847, 9.197, 2.521], [11.325, 3.955, 9.612]]}}, "structure_relaxed_by_dft": {"cubic_cell_side_angstrom": 11.342, "positions_angstrom": {"Lu": [[6.844, 0.372, 11.268], [8.055, 0.659, 6.259], [8.177, 8.41, 0.812], [5.874, 3.765, 11.274], [6.209, 6.57, 4.614], [9.331, 6.144, 6.851], [7.083, 2.675, 2.856], [9.265, 8.326, 4.184], [11.226, 7.487, 1.669], [1.588, 4.812, 6.997]], "O": [[2.905, 0.886, 1.005], [1.82, 10.783, 10.19], [9.14, 2.624, 6.74], [6.72, 2.582, 7.286], [10.523, 11.187, 11.039], [5.962, 11.092, 6.542], [4.078, 6.453, 10.216], [10.632, 2.847, 0.866], [2.644, 6.271, 1.353], [1.678, 11.301, 3.875], [0.094, 0.171, 6.498], [3.683, 3.633, 0.561], [2.568, 6.231, 8.307], [7.734, 6.719, 10.744], [8.392, 4.737, 8.587], [4.427, 2.277, 5.766], [10.756, 4.719, 5.924], [7.202, 2.344, 10.127], [6.768, 1.236, 4.506], [8.894, 7.672, 8.397], [3.688, 10.512, 5.649], [6.992, 10.293, 1.586], [2.229, 8.603, 3.868], [9.184, 6.356, 1.783], [9.326, 3.696, 3.424], [6.566, 4.198, 4.794], [5.303, 10.272, 3.905], [3.482, 9.575, 8.25], [4.767, 7.582, 8.131], [9.932, 4.95, 10.932], [9.896, 2.534, 9.461], [10.916, 5.549, 8.627], [8.948, 9.961, 6.567], [0.41, 2.348, 4.874], [3.395, 8.631, 11.021], [5.678, 1.85, 1.138], [6.621, 9.305, 8.106], [10.813, 9.862, 4.729], [4.867, 11.097, 10.649], [1.958, 6.181, 5.41], [7.233, 8.156, 3.249], [3.823, 9.899, 1.919], [5.28, 8.195, 5.661], [10.214, 7.902, 10.917], [0.942, 3.232, 8.236], [5.468, 4.376, 9.263], [8.341, 1.219, 1.407], [8.065, 9.877, 10.47], [1.31, 4.192, 10.791], [7.802, 3.947, 1.209], [11.122, 7.192, 3.768], [9.716, 8.91, 2.177], [8.175, 0.379, 8.435], [10.926, 0.495, 2.597], [10.461, 9.818, 8.712], [3.916, 0.888, 3.488], [9.483, 1.175, 4.677], [8.195, 6.695, 5.219], [5.579, 5.576, 0.972], [5.857, 5.608, 6.81], [5.84, 8.31, 0.635], [0.202, 5.177, 1.772], [1.371, 8.975, 6.541], [2.205, 3.264, 2.572], [3.763, 4.347, 7.046], [1.164, 8.253, 9.422], [4.755, 7.44, 2.774], [5.053, 3.353, 3.033], [10.616, 7.765, 6.188], [0.945, 9.177, 0.804]], "Ta": [[4.531, 5.658, 8.326], [3.168, 10.23, 3.769], [10.103, 3.146, 5.125], [3.029, 7.988, 9.245], [5.008, 9.348, 7.054], [5.595, 3.717, 6.3], [9.302, 6.535, 9.914], [0.32, 9.669, 10.492], [3.306, 10.65, 0.098], [5.066, 0.661, 5.081], [1.941, 4.538, 1.195], [10.98, 9.724, 6.84], [8.344, 9.819, 8.617], [4.471, 6.964, 0.811], [11.285, 0.399, 4.517], [10.136, 1.077, 1.062], [3.86, 2.329, 2.058], [9.563, 4.566, 1.549], [8.21, 2.876, 8.64], [1.043, 7.695, 5.078], [5.807, 9.141, 2.474], [11.239, 3.906, 9.573]]}}, "run_times": ["melt and quench on the learned potential PET-MAD-S 1.6 (with VASP's single points, to correct its pressure), 6 runs (102 atoms): 5,864 to 8,904 s each on 4 vCPUs (AMD EPYC, Intel Xeon).", "r²SCAN+rVV10 relaxation in VASP, 6 runs (102 atoms): 3,746 to 5,609 s each on 16 vCPUs (AMD EPYC).", "r²SCAN response to a field in VASP, 4 runs (102 atoms): 2,266 to 7,166 s each on 16 vCPUs (AMD EPYC, Intel Xeon).", "r²SCAN+rVV10 force constants in VASP, 4 runs (102 atoms): 1,150 to 1,362 s each on 16 vCPUs (AMD EPYC).", "r²SCAN+rVV10 elastic constants in VASP, 6 runs (102 atoms): 1,557 to 2,297 s each on 16 vCPUs (AMD EPYC, Intel Xeon).", "HSE06 levels in VASP, 4 runs (102 atoms): 448 to 818 s each on 16 vCPUs (AMD EPYC).", "r²SCAN optical spectrum in VASP, 4 runs (102 atoms): 943 to 2,125 s each on 16 vCPUs (AMD EPYC)."]}